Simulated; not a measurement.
{"formula": "CaAgBiCl6", "space_group": "P-31c", "property": "relaxed structure and formation energy", "method": {"name": "r²SCAN+rVV10", "program": "dft"}, "notes": ["A learned potential took the relaxation's first steps, and DFT finished it. No distortion of lower symmetry was looked for, except any that an order of spins or orbitals brings, so the crystal may be unstable against one.", "The values with spin–orbit coupling rest on a further run, with no atom moved. All the others leave it out. In our tests on four compounds of Pb, formation energies lay 0.12 eV per atom below measured enthalpies on average without the coupling, and 0.03 below with it.", "The hull is built from a list of measured and predicted phases of these elements, in the same method. Most of those were relaxed by a learned potential and then loosely by DFT, which in a few left the potential's cell as it was.", "In our tests the cohesive energies of 22 transition metals missed by 0.4 eV per atom on average, and a compound carries its elements' errors in proportion.", "Without spin–orbit coupling, which lowers free atoms of Tl, Pb, Bi and Po, the cohesive energy is too high.", "The formation energy is relative to fcc Ag, fcc Ca, rhombohedral Bi and Cl₂ molecules.", "Our list of phases has no other structure of this formula, so none was compared.", "r²SCAN+rVV10 puts Cu's and Ag's filled d levels too high, so such a compound's gap is typically 1 to 2 eV too narrow, and can close.", "With spin–orbit coupling a gap in r²SCAN+rVV10 is usually too narrow, so it needn't be nearer the real one than the gap without."], "structure": {"cell": {"a": 6.884, "c": 11.811}, "sites": [["Ag", "2b", 0, 0, 0], ["Ca", "2c", "1/3", "2/3", 0.25], ["Bi", "2d", "2/3", "1/3", 0.25], ["Cl", "12i", 0.0006, 0.3396, 0.623]], "relaxed_in": "r²SCAN+rVV10", "before_relaxation": {"source": "a calculated one from the Alexandria database", "space_group": "P-31c", "cell": {"a": 6.981, "c": 12.207}, "sites": [["Ag", "2b", 0, 0, 0], ["Ca", "2c", "1/3", "2/3", 0.25], ["Bi", "2d", "2/3", "1/3", 0.25], ["Cl", "12i", 0.002, 0.3426, 0.6261]]}}, "values": {"formation_energy_eV_per_atom": -1.611, "energy_above_hull_meV_per_atom": 22, "cohesive_energy_eV_per_atom": 3.37, "band_gap_eV": 3.38, "gap_is_direct": false, "least_direct_gap_eV": 3.54, "density_g_per_cm3": 3.9, "volume_Å3_per_atom": 26.93, "magnetic_order": "none", "formation_energy_with_spin_orbit_eV_per_atom": -1.561, "band_gap_with_spin_orbit_eV": 2.59, "least_direct_gap_with_spin_orbit_eV": 2.69, "dimensions_of_bonding": 3, "is_polar": false, "nearest_neighbours_Å": {"Bi–Cl": 2.72, "Ca–Cl": 2.73, "Ag–Cl": 2.75}, "neighbours": {"Ag": "6 Cl at 2.75 Å [AgCl₆ octahedron, angles 85 to 95°]", "Ca": "6 Cl at 2.73 Å [CaCl₆ octahedron, angles 86 to 93°]", "Bi": "6 Cl at 2.72 Å [BiCl₆ octahedron, angles 86 to 93°]", "Cl": "1 Bi at 2.72 Å, 1 Ca at 2.73 Å and 1 Ag at 2.75 Å"}, "shortest_distances_of_other_pairs_Å": {"Ca–Bi": 3.97}, "lowest_mixture_of_other_formulas": [{"formula": "BiCl3", "space_group": "Cmc2_1", "share_of_atoms": 0.444, "formation_energy_eV_per_atom": -1.23, "structure_is_from": "our own calculations"}, {"formula": "CaCl2", "space_group": "Pbca", "share_of_atoms": 0.333, "formation_energy_eV_per_atom": -2.808, "structure_is_by_analogy": true}, {"formula": "AgCl", "space_group": "Fm-3m", "share_of_atoms": 0.222, "formation_energy_eV_per_atom": -0.673, "structure_is_from": "the Materials Project"}], "energy_above_that_mixture_meV_per_atom": 22}, "notes_on_the_results": {"notes": ["Through its 6 Cl, Ag shares corners with 6 Ca and 6 Bi. Through its 6 Cl, Ca shares edges with 3 Bi, and corners with 6 Ag. Through its 6 Cl, Bi shares edges with 3 Ca, and corners with 6 Ag.", "The CaCl₂ in the mixture lies 10 meV per atom below a measured form, which is in space group Pnnm (COD 1011280).", "No moments survive from a start with parallel spins.", "The band gap is indirect, from M to a point near k = (0.33, 0.33, 0.39). The least direct gap lies at H. Here k is in the reciprocal axes of the conventional cell."], "on_the_method": {"known_error": "On compounds with a large volume per atom in our tests, it missed measured formation enthalpies by 0.06 eV per atom and volumes by 1.7% on average. Its competing phases and elements may have used any of our builds. Put on one zero, their energies agreed within 0.13 meV per atom in nine of ten, but about one magnetic run in fifty ended in another state."}}, "run_times": {"relaxation_and_ground_state": ["The learned potential PET-MAD, first guess at the structure, which DFT may not use (18 atoms): 11 s on 4 vCPUs (AMD EPYC).", "r²SCAN+rVV10 single point, 2 runs (18 atoms): 19 s (18 k-points) and 37 s (32 k-points, spin-polarised) on 4 vCPUs (Intel Xeon).", "r²SCAN+rVV10 single point (18 atoms, 96 k-points): 9 s on 16 vCPUs (Intel Xeon).", "r²SCAN+rVV10 relaxation (18 atoms, 32 k-points, 5 steps): 10 s on 16 vCPUs (Intel Xeon).", "r²SCAN+rVV10 single point with band energies, 2 runs (18 atoms, 32 k-points): 9 s (bands at 13 k-points) and 16 s (bands at 25 k-points) on 16 vCPUs (Intel Xeon).", "r²SCAN+rVV10+SOC single point with band energies, 2 runs (18 atoms, 18 k-points): 26 s (bands at 10 k-points) and 28 s (with a search for the band edges over many further k-points) on 16 vCPUs (Intel Xeon).", "Together these used 31 vCPU-minutes."]}}